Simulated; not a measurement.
{"material": "amorphous Si₀.₆Nb₀.₄O₁.₆N₀.₄ on GaN", "family": "amorphous insulators on GaN and silicon carbide", "design": {"channel": "GaN", "host": "Si", "guest": "Nb", "share": 0.4, "nitrogen": 0.2}, "what": "one cell of amorphous Si₀.₆Nb₀.₄O₁.₆N₀.₄", "formula": "Nb15N15O59Si22", "method": "Quenched from the melt with the learned potential PET-MAD, which also gave the vibrations, and relaxed with its cell in r²SCAN (our DFT code). The gap with vibrations is from one snapshot, so its difference from the gap at rest is noisy. A gap is at Γ. It passes over one filled level for every 20 anions, and up to as many empty ones that are spread over fewer than ten atoms. The optical permittivity is from r²SCAN in VASP.", "check_against_measurements": {"summary": "Barriers for holes were compared with 18 photoemission values from three groups, mostly of simple oxides on GaN. A change of insulator within one group's values was 0.63 eV off, against 1.03 eV for predicting no change, but among the metal oxides alone it was hardly better than predicting no change. Barriers for electrons failed the same check (1.6 eV off, no better than no change), and oxynitrides, the interface's own dipole and the other properties are unchecked.", "properties": {"barrier for holes": {"bar": "missed, with an error in a change of 0.63 eV, where 0.5 was allowed and predicting no change gives 1.03", "least_change_taken_as_resolved": "0.65 eV"}}, "failed": {"barrier for electrons": "an error in a change of 1.63 eV, against a bar of 0.50 and 1.60 for predicting no change"}}, "known_limit": "Against 12 measured cases on GaN and SiC, ten of this method's conduction edges were within about 0.8 eV, as often high as low. MgO's was about 3 eV too low, and that of an oxide of Al and Ti 1.5 eV too high. So a change in the barrier for electrons between insulators was no better than predicting none.", "caveats": ["By our own rule, a cell is partly crystallised if its cations' strongest Bragg peak is over half a perfect crystal's. Glassy ones have 0.15 to 0.4 of it, and some lie between.", "The hybrid's gaps of these glasses can miss those of real films by about 2 eV either way. Silica's is 9.9 eV against a measured 8.9 (Afanas'ev and Stesmans, 2000), and MgO's barriers on GaN are 2.3 eV for holes and 0.1 for electrons, against a measured 1.2 and 2.8 (Supardan and colleagues, 2019)."], "quench_ps": 13.8, "partly_crystallised": false, "density_g_cm3": 3.265, "optical_permittivity_zz": 3.421, "gap_ev": {"r2scan": 3.139, "hse06": 4.072, "dielectric_dependent_pbe0": 5.192, "dielectric_dependent_pbe0_with_vibrations": 5.131}, "cations": {"Nb": {"anions_around": 5.4, "median_bond_angstrom": 1.955}, "Si": {"anions_around": 4.0, "median_bond_angstrom": 1.633}}, "largest_force_left_ev_angstrom": 0.051, "structure_from_learned_potential": {"lattice_angstrom": [[11.769, 0.0, 0.0], [0.0, 11.769, 0.0], [0.0, 0.0, 11.769]], "sites_fractional": [["Nb", 0.8684, 0.7404, 0.7297], ["N", 0.5597, 0.8736, 0.8007], ["N", 0.6733, 0.4209, 0.2033], ["Si", 0.0725, 0.482, 0.1394], ["Si", 0.103, 0.4875, 0.399], ["Si", 0.224, 0.4917, 0.6045], ["Si", 0.6671, 0.4823, 0.4704], ["N", 0.9725, 0.6188, 0.8521], ["O", 0.895, 0.4599, 0.6565], ["O", 0.306, 0.0782, 0.5009], ["O", 0.0689, 0.92, 0.1481], ["N", 0.0539, 0.6201, 0.0896], ["Si", 0.6947, 0.7201, 0.5312], ["O", 0.431, 0.0452, 0.9135], ["Si", 0.52, 0.2944, 0.5675], ["O", 0.6155, 0.2312, 0.3194], ["O", 0.2898, 0.519, 0.881], ["O", 0.8822, 0.8305, 0.2211], ["O", 0.499, 0.5331, 0.7873], ["O", 0.4144, 0.3399, 0.9144], ["Si", 0.649, 0.3597, 0.074], ["O", 0.1419, 0.355, 0.3905], ["O", 0.5922, 0.2196, 0.8963], ["O", 0.9746, 0.5058, 0.4478], ["N", 0.1424, 0.9347, 0.5635], ["O", 0.8462, 0.9745, 0.0545], ["Si", 0.1139, 0.9167, 0.0174], ["O", 0.2492, 0.9374, 0.0294], ["Nb", 0.4127, 0.891, 0.8428], ["O", 0.953, 0.664, 0.6125], ["Si", 0.1242, 0.6728, 0.2119], ["N", 0.8093, 0.1101, 0.4777], ["O", 0.1109, 0.167, 0.5021], ["O", 0.6938, 0.811, 0.1161], ["Si", 0.853, 0.0232, 0.7506], ["Si", 0.8242, 0.8442, 0.0976], ["O", 0.9679, 0.3926, 0.1326], ["Nb", 0.0307, 0.0319, 0.5216], ["Nb", 0.8383, 0.0812, 0.3301], ["O", 0.115, 0.4952, 0.6857], ["N", 0.7576, 0.5867, 0.5154], ["O", 0.5848, 0.417, 0.5583], ["N", 0.8384, 0.2409, 0.2575], ["Nb", 0.992, 0.4698, 0.7871], ["O", 0.0449, 0.0121, 0.9476], ["O", 0.2826, 0.9611, 0.2819], ["Si", 0.004, 0.8787, 0.2638], ["Nb", 0.4616, 0.2294, 0.2653], ["O", 0.3229, 0.5649, 0.6615], ["O", 0.113, 0.3643, 0.8592], ["O", 0.543, 0.2713, 0.1021], ["Nb", 0.598, 0.9195, 0.3545], ["Nb", 0.3328, 0.8675, 0.157], ["O", 0.2475, 0.7343, 0.1776], ["Nb", 0.2425, 0.3701, 0.9436], ["O", 0.2751, 0.2168, 0.9849], ["N", 0.8511, 0.1107, 0.8683], ["Nb", 0.7694, 0.2581, 0.8772], ["N", 0.9809, 0.985, 0.3588], ["O", 0.192, 0.5497, 0.484], ["O", 0.6948, 0.3437, 0.7583], ["O", 0.8766, 0.8908, 0.7894], ["Si", 0.3562, 0.9998, 0.3924], ["Si", 0.8893, 0.2771, 0.1266], ["O", 0.3311, 0.9475, 0.7073], ["O", 0.75, 0.3854, 0.4168], ["O", 0.8932, 0.3597, 0.8594], ["O", 0.596, 0.6792, 0.9434], ["O", 0.7853, 0.8009, 0.5993], ["Si", 0.9247, 0.0669, 0.9871], ["Nb", 0.5714, 0.7131, 0.7819], ["N", 0.3963, 0.7255, 0.8088], ["O", 0.6199, 0.9794, 0.5046], ["O", 0.7329, 0.0473, 0.6881], ["O", 0.5876, 0.7036, 0.6184], ["O", 0.4666, 0.3035, 0.6948], ["Si", 0.7231, 0.3197, 0.2999], ["O", 0.9596, 0.1708, 0.0724], ["Nb", 0.4387, 0.1819, 0.9895], ["Nb", 0.5489, 0.3746, 0.8181], ["O", 0.4283, 0.826, 0.0223], ["Nb", 0.5559, 0.7309, 0.0863], ["N", 0.5204, 0.603, 0.1642], ["Si", 0.2829, 0.9527, 0.5799], ["O", 0.4519, 0.3922, 0.2593], ["O", 0.6214, 0.4344, 0.9627], ["N", 0.1181, 0.5386, 0.2666], ["O", 0.9544, 0.0531, 0.6638], ["Si", 0.5514, 0.4937, 0.2498], ["O", 0.3029, 0.211, 0.3135], ["O", 0.6549, 0.776, 0.4109], ["Si", 0.0009, 0.692, 0.9746], ["O", 0.5812, 0.5368, 0.3773], ["O", 0.475, 0.0504, 0.3482], ["O", 0.8818, 0.7567, 0.008], ["N", 0.7718, 0.288, 0.0407], ["O", 0.6115, 0.1925, 0.5693], ["O", 0.1824, 0.4201, 0.0812], ["N", 0.7109, 0.9912, 0.2812], ["Nb", 0.2472, 0.2525, 0.4597], ["O", 0.4808, 0.8494, 0.231], ["O", 0.0717, 0.7639, 0.3017], ["Si", 0.3669, 0.5852, 0.7896], ["O", 0.363, 0.8899, 0.4807], ["O", 0.4197, 0.1231, 0.1411], ["O", 0.4275, 0.2725, 0.4665], ["Si", 0.8962, 0.5519, 0.5512], ["O", 0.7436, 0.6705, 0.7802], ["O", 0.0929, 0.7957, 0.9548], ["Si", 0.692, 0.0833, 0.5608], ["O", 0.2576, 0.3591, 0.5826]]}, "structure_after_r2scan": {"lattice_angstrom": [[11.804, -0.188, -0.045], [-0.188, 11.483, 0.079], [-0.045, 0.079, 11.883]], "sites_fractional": [["Nb", 0.8748, 0.7396, 0.7327], ["N", 0.564, 0.8777, 0.7957], ["N", 0.6701, 0.4227, 0.2014], ["Si", 0.074, 0.486, 0.1401], ["Si", 0.1056, 0.4889, 0.3982], ["Si", 0.2253, 0.4912, 0.6032], ["Si", 0.6687, 0.4822, 0.4677], ["N", 0.979, 0.6225, 0.8511], ["O", 0.8982, 0.4528, 0.6567], ["O", 0.3026, 0.0736, 0.5022], ["O", 0.0662, 0.9324, 0.1471], ["N", 0.0599, 0.6261, 0.0888], ["Si", 0.703, 0.7211, 0.5346], ["O", 0.4215, 0.0469, 0.9057], ["Si", 0.5204, 0.2915, 0.568], ["O", 0.6117, 0.2265, 0.3174], ["O", 0.2898, 0.5155, 0.8794], ["O", 0.8844, 0.8291, 0.2199], ["O", 0.4999, 0.5308, 0.7863], ["O", 0.4075, 0.3325, 0.9091], ["Si", 0.6436, 0.3612, 0.0735], ["O", 0.1461, 0.3546, 0.3871], ["O", 0.5869, 0.2166, 0.9009], ["O", 0.9788, 0.5036, 0.4505], ["N", 0.1336, 0.9256, 0.5655], ["O", 0.8478, 0.9718, 0.0493], ["Si", 0.1143, 0.9301, 0.0195], ["O", 0.2492, 0.9518, 0.0324], ["Nb", 0.4164, 0.8889, 0.8358], ["O", 0.9577, 0.6634, 0.6156], ["Si", 0.1298, 0.6808, 0.2101], ["N", 0.8106, 0.1079, 0.4782], ["O", 0.1116, 0.1639, 0.503], ["O", 0.6947, 0.8098, 0.1166], ["Si", 0.8531, 0.0265, 0.7507], ["Si", 0.8264, 0.8393, 0.0969], ["O", 0.9642, 0.3987, 0.133], ["Nb", 0.0261, 0.0273, 0.5239], ["Nb", 0.8399, 0.0813, 0.3329], ["O", 0.1195, 0.4945, 0.6868], ["N", 0.7633, 0.5859, 0.5158], ["O", 0.5862, 0.4183, 0.5583], ["N", 0.8333, 0.2426, 0.2559], ["Nb", 0.995, 0.4703, 0.7856], ["O", 0.048, 0.0271, 0.9476], ["O", 0.2801, 0.9592, 0.2852], ["Si", 0.0056, 0.8837, 0.2624], ["Nb", 0.4595, 0.2198, 0.2625], ["O", 0.3278, 0.5636, 0.6597], ["O", 0.1098, 0.3583, 0.8611], ["O", 0.534, 0.2696, 0.1029], ["Nb", 0.5963, 0.9139, 0.3569], ["Nb", 0.3395, 0.8861, 0.1539], ["O", 0.2518, 0.7467, 0.1744], ["Nb", 0.2375, 0.3666, 0.9471], ["O", 0.2707, 0.2127, 0.9992], ["N", 0.8511, 0.1142, 0.8675], ["Nb", 0.7674, 0.2601, 0.8801], ["N", 0.9812, 0.9874, 0.3593], ["O", 0.1947, 0.5524, 0.4841], ["O", 0.6932, 0.3432, 0.7621], ["O", 0.8742, 0.8922, 0.7937], ["Si", 0.3523, 0.9947, 0.3967], ["Si", 0.8833, 0.2806, 0.1265], ["O", 0.3288, 0.9422, 0.7037], ["O", 0.7471, 0.3836, 0.4143], ["O", 0.8928, 0.3649, 0.8666], ["O", 0.6003, 0.6829, 0.9422], ["O", 0.7964, 0.8044, 0.5993], ["Si", 0.9253, 0.0713, 0.9855], ["Nb", 0.5766, 0.714, 0.7816], ["N", 0.4017, 0.723, 0.8077], ["O", 0.6182, 0.9736, 0.5072], ["O", 0.7337, 0.0491, 0.6878], ["O", 0.5953, 0.704, 0.6202], ["O", 0.468, 0.2961, 0.6943], ["Si", 0.7195, 0.3195, 0.2973], ["O", 0.954, 0.1763, 0.0727], ["Nb", 0.432, 0.1763, 0.991], ["Nb", 0.5456, 0.369, 0.819], ["O", 0.4293, 0.8336, 0.0178], ["Nb", 0.5535, 0.7351, 0.0815], ["N", 0.5153, 0.6044, 0.1617], ["Si", 0.2746, 0.944, 0.5799], ["O", 0.4514, 0.3869, 0.2596], ["O", 0.6144, 0.4359, 0.9625], ["N", 0.1204, 0.543, 0.2666], ["O", 0.9551, 0.0569, 0.6655], ["Si", 0.55, 0.4943, 0.2484], ["O", 0.3029, 0.2045, 0.3124], ["O", 0.6602, 0.7729, 0.4138], ["Si", 0.0028, 0.6959, 0.9751], ["O", 0.5839, 0.5369, 0.3743], ["O", 0.4728, 0.0477, 0.3549], ["O", 0.8808, 0.7492, 0.01], ["N", 0.765, 0.2901, 0.0416], ["O", 0.6127, 0.1914, 0.5667], ["O", 0.1803, 0.4224, 0.0815], ["N", 0.709, 0.9914, 0.2852], ["Nb", 0.2485, 0.2503, 0.4582], ["O", 0.4849, 0.8543, 0.2264], ["O", 0.0768, 0.7702, 0.2992], ["Si", 0.3692, 0.581, 0.7878], ["O", 0.3527, 0.8803, 0.4828], ["O", 0.42, 0.0999, 0.1406], ["O", 0.4255, 0.2715, 0.4698], ["Si", 0.9006, 0.5497, 0.5523], ["O", 0.7477, 0.6659, 0.778], ["O", 0.0904, 0.808, 0.9554], ["Si", 0.692, 0.081, 0.5602], ["O", 0.2563, 0.3562, 0.5811]]}, "run_times": ["r²SCAN and HSE06 on the channel's crystal in our DFT code (4 atoms): 11 s on 16 vCPUs (Intel Xeon).", "melt, quench and vibrations of the glass with PET-MAD, 6 runs (111 atoms): 1,052 to 2,644 s each on 4 vCPUs (AMD EPYC, Intel Xeon).", "r²SCAN relaxation of the glass in our DFT code, 6 runs (111 atoms): 188 to 698 s each on 16 vCPUs (AMD EPYC).", "levels of the glass in our DFT code, once with HSE06 and twice with dielectric-dependent PBE0, 6 runs (111 atoms): 223 to 380 s each on 16 vCPUs (AMD EPYC).", "melt and quench of the insulator on the channel with PET-MAD, 10 runs (296 atoms): 848 to 4,477 s each on 16 vCPUs (AMD EPYC, Intel Xeon).", "r²SCAN relaxation of the stack in our DFT code, 10 runs (386 atoms): 405 to 995 s each on 16 vCPUs (AMD EPYC, Intel Xeon)."]}